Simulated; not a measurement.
{"formula": "Sn(PF6)F", "space_group": "P1", "property": "point defect", "of": {"defect": "O on F's site", "site": ["F", "1a", 0.0279, 0.9495, 0.4279]}, "method": {"name": "HSE06 supercell at one k-point, with the atoms held where r²SCAN+rVV10 left them after a search in PBEsol, and corrected for its size", "program": "VASP 6.6.1, with our DFT code for the band gap and the permittivities, and pydefect 0.10.1 for the correction"}, "notes": ["Only the nearest neighbours are listed, so longer bonds may be left out.", "The remaining notes are on the crystal's structure and ground state.", "The gap of a halide in r²SCAN+rVV10 is typically 25 to 35% too narrow, by our tests."], "caution": "Some of these results are doubtful; see the notes after them.", "structure": {"cell": {"a": 4.697, "b": 6.998, "c": 7.218, "alpha": 105.32, "beta": 103.42, "gamma": 90.5}, "sites": [["Sn", "1a", 0, 0, 0], ["Sn", "1a", 0.3491, 0.6933, 0.597], ["P", "1a", 0.5954, 0.5394, 0.0864], ["P", "1a", 0.887, 0.158, 0.5167], ["F", "1a", 0.0279, 0.9495, 0.4279], ["F", "1a", 0.0847, 0.1621, 0.7375], ["F", "1a", 0.1533, 0.2774, 0.4795], ["F", "1a", 0.3365, 0.4197, 0.1269], ["F", "1a", 0.3923, 0.5331, 0.8649], ["F", "1a", 0.4656, 0.7466, 0.1751], ["F", "1a", 0.5396, 0.9243, 0.868], ["F", "1a", 0.627, 0.0338, 0.5547], ["F", "1a", 0.6955, 0.1438, 0.2962], ["F", "1a", 0.7233, 0.3342, 0.9894], ["F", "1a", 0.7583, 0.3624, 0.6064], ["F", "1a", 0.8007, 0.5497, 0.301], ["F", "1a", 0.8573, 0.6612, 0.0399], ["F", "1a", 0.986, 0.7701, 0.7274]], "relaxed_in": "r²SCAN+rVV10", "starting_structure": "a guess, made by putting other elements into another crystal's structure, and relaxing or resizing it with learned potentials"}, "values": {"host_band_gap_eV": 6.24, "stable_charges": [1, 0, -1], "transition_levels": [{"charges": "+1/0", "above_valence_band_eV": 1.31, "below_conduction_band_eV": 4.93}, {"charges": "0/-1", "above_valence_band_eV": 1.46, "below_conduction_band_eV": 4.79}]}, "ground_state": {"method": "r²SCAN+rVV10", "program": "our DFT code", "energy_above_hull_meV_per_atom": 0, "magnetic_order": "none"}, "notes_on_the_results": {"notes": ["Charges from +1 to −1 were calculated, in a supercell of 90 atoms whose images lie 10.4 Å apart. There, at one mean-value k-point, away from Γ, VASP relaxed twelve defect structures with PBEsol, and then, with r²SCAN+rVV10, the best at each charge that the defect held. A relaxation stops, often at its first step in the second functional, once it is predicted to gain under 4 meV more in the first or 8 meV in the second, and that gain is counted. One that runs out of steps may have up to 50 meV left. The size correction (after Kumagai and Oba) uses a static permittivity of 10.9 to 17.9 by axis. Of three sites it is on the one that is lowest at a charge of −1, by 0.20 and 0.22 eV in PBEsol. Its other charges were started only there, and on another site its levels may differ. Of the 14 sites that F has, only three were calculated.", "VASP then ran HSE06 on three of the defect's structures and on the perfect cell, with the atoms held. Those are the states that were stable in r²SCAN or might become so, and the hybrid hasn't tested any other charge. The valence-band top is the perfect cell's highest level, moved by r²SCAN's step from its k-point to the true top, and the gap of 6.2 eV is HSE06's by our DFT code. These values leave out spin–orbit coupling, which narrows the ground state's gap by 0.05 eV.", "As the Fermi level rises through the gap, the defect's charge goes from +1 to 0, then −1. (+1/0) lies 1.31 eV above the valence-band top and 4.93 eV below the conduction-band bottom. (0/−1) lies 1.46 eV above the valence-band top and 4.79 eV below the conduction-band bottom.", "Counting from the valence-band top, the study from r²SCAN+rVV10's energies, in the same gap, has (+1/0) at 1.28 eV; (0/−1) at 1.45 eV.", "At a charge of −1, it has 1 P at 1.62 Å and 1 Sn at 2.19 Å, where F had 1 P at 1.64 Å. At a charge of 0, with one unpaired electron and 59% of the atoms' spin on one Sn, it has 1 P at 1.66 Å and 1 Sn at 2.01 Å, where F had 1 P at 1.64 Å, and lies 0.3 Å off the site, and one Sn atom has moved 0.9 Å towards the defect's site. At a charge of +1, it has 1 P at 1.64 Å and 1 Sn at 1.96 Å, where F had 1 P at 1.64 Å, and lies 0.3 Å off the site, and one Sn atom has moved 1.6 Å towards the defect's site.", "The charge 0 is stable by only 0.07 eV, which is within this method's error, so it may not be stable at all. In the study in r²SCAN, the last hole at a charge of +1 is bound hardly more deeply, if at all, than one that traps itself in the perfect crystal, which gains 1.52 eV with its self-interaction avoided. So it may belong or pass to the host, and that charge may not be stable. HSE06 often makes so wide a gap too narrow, by a few tenths of an eV or, in the widest, by over 2 eV, so levels may lie further from one edge or both than is given, and one just inside the true gap may be missed."], "on_the_method": {"known_error": "Only two deep acceptors' levels were checked, which were 0.06 and 0.13 eV deeper than measured."}}, "run_times": {"this_property": ["Our DFT code, r²SCAN single point (18 atoms, 45 k-points): 16 s on 4 vCPUs (AMD EPYC).", "Our DFT code, r²SCAN single point (18 atoms, 200 k-points): 14 s on 16 vCPUs (AMD EPYC).", "Our DFT code, r²SCAN single point with band energies, 3 runs (18 atoms, 45 k-points): from 6 s (bands at 30 k-points) to 20 s (bands at 170 k-points) on 16 vCPUs, summing to 37 s.", "Our DFT code, HSE06 single point with band energies (18 atoms, 36 k-points, bands at 2 k-points): 2.1 min on 16 vCPUs (Intel Xeon).", "Our DFT code, r²SCAN single point with band energies (18 atoms, 96 k-points, bands at 4 k-points): 6 s on 16 vCPUs (AMD EPYC).", "Our DFT code, r²SCAN DFPT Γ-point phonons, permittivity and Born charges with their ground state (18 atoms, 45 k-points, further k-points of its own for the field's response): 96 s on 16 vCPUs (Intel Xeon).", "pydefect, finite-size charge corrections, 13 runs: 2 to 3 s each on 4 vCPUs, summing to 33 s.", "Its runs, timed or not, include those on the perfect crystal, and the semilocal search for the defect's structures."]}}